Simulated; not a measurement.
{"formula": "La2YBi3", "space_group": "P-3m1", "property": "orbital make-up of the electronic states", "method": {"name": "r²SCAN+rVV10, with Löwdin's projections of the states", "program": "our DFT code", "known_error": "In our tests on 61 crystals, our DFT code and VASP agreed within 0.05 eV on a centre and 1 point on a share nine times in ten, but another choice of orbitals often changes a share by 10 to 60% of itself, and typically moves a centre by 0.1 eV, or by 0.3 for an early metal's d and 0.7 for a metal's p."}, "notes": ["Our DFT code projects the states on free atoms' orbitals, made orthogonal by Löwdin's method, and our own script averages over energy, so counts and shares are approximate.", "A shell's centre is the mean energy of the middle 80% of its filled states, over all its element's atoms, and its marks are the means around their 10% and 90% points. Its count includes its share of the bonds, so a formally empty shell has one too.", "Energies are from the Fermi level, and states are counted down to −12 eV, or −17 for La 5d, Y 4d, Bi 6s and Bi 6p. A shell may have gaps between its marks, so its centre is a mean and needn't be a level. Weight in a distant band can pull a mark far out, and the centre too.", "Densities of states are of both spins, and are converged to about 5%, except beside narrow peaks and in dips. Those at the Fermi level are averaged over about 0.1 eV, so beside a steep edge they take in its tail.", "The rest of the states lies in shells that aren't named, such as most elements' outer s, or in no orbital, as between the atoms. Most metals' empty p shells aren't projected on, so their neighbours' counts and shares take in part of that weight.", "The d shells of La and Y are wide enough to take in part of the neighbours' states, so their weight in the filled states and at the Fermi level can be too high.", "The f shell of La is empty in the free atom, so its count is mixed in from other states, and its weight in the filled states and at the Fermi level depends much on the projection.", "These states are calculated without spin–orbit coupling, which would split Bi 6p."], "values": {"filled_shells": {"La 5d": {"electrons_per_atom": 2.0, "centre_eV": null, "lower_mark_eV": null, "upper_mark_eV": -1.0}, "La 4f": {"electrons_per_atom": 0.2, "centre_eV": -1.25, "lower_mark_eV": -3.6, "upper_mark_eV": -0.5}, "Y 4d": {"electrons_per_atom": 1.9, "centre_eV": null, "lower_mark_eV": null, "upper_mark_eV": -1.0}, "Bi 6s": {"electrons_per_atom": 1.6, "centre_eV": -10.4, "lower_mark_eV": -10.7, "upper_mark_eV": -10.2}, "Bi 6p": {"electrons_per_atom": 3.8, "centre_eV": -1.89, "lower_mark_eV": -3.1, "upper_mark_eV": -0.9}}, "states_at_the_fermi_level_per_eV_per_atom": 0.099, "mean_states_per_eV_per_atom_in_ranges_from_the_fermi_level": {"−1.5 to 0 eV": 0.64, "−0.3 to 0 eV": 0.085, "0 to 0.3 eV": 0.1, "0 to 1.5 eV": 0.4}, "shares_at_the_fermi_level_percent": {"Bi 6p": 37, "La 5d": 36, "Y 4d": 15, "La 4f": 9, "the rest": 2}, "states_at_the_fermi_level_per_eV_per_atom_of_its_element": {"La 5d": 0.11, "La 4f": 0.027, "Y 4d": 0.091, "Bi 6s": 0.0, "Bi 6p": 0.073}}, "structure": {"cell": {"a": 4.61, "c": 11.272}, "sites": [["La", "2d", "1/3", "2/3", 0.3274], ["Y", "1a", 0, 0, 0], ["Bi", "1b", 0, 0, 0.5], ["Bi", "2d", "1/3", "2/3", 0.8445]], "relaxed_in": "r²SCAN+rVV10", "starting_structure": "a calculated one from the Open Quantum Materials Database"}, "ground_state": {"method": "r²SCAN+rVV10", "program": "our DFT code", "energy_above_hull_meV_per_atom": 5, "magnetic_order": "none"}, "notes_on_the_results": {"notes": ["Part of La 5d lies far down, among the s bands, which pull its lower mark down to −7.4 eV, and can pull its centre too, which comes out at −2.06 eV, so neither is given as a value.", "Part of Y 4d lies far down, among the s bands, which pull its lower mark down to −7.4 eV, and can pull its centre too, which comes out at −2.04 eV, so neither is given as a value.", "Within 1.5 eV of the Fermi level the density of states, per eV and atom and averaged over about 0.1 eV, is highest (1.68) at the lower end of that range. Within 1.5 eV of the Fermi level it is lowest (0.078) at −0.10 eV.", "The remaining notes are on the crystal's structure and ground state.", "Spin–orbit coupling takes the ground state's density of states at the Fermi level from 0.10 to 0.16 per eV per atom."]}, "run_times": {"this_property": ["Our DFT code, r²SCAN+rVV10 single point with density of states (6 atoms, 324 k-points, 1,734-point k-mesh for the density of states): 17 s on 16 vCPUs (AMD EPYC)."]}}